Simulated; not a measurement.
{"formula": "Ba2MgIn2As4", "space_group": "C2/m", "property": "orbital make-up of the electronic states", "method": {"name": "r²SCAN+rVV10, with Löwdin's projections of the states", "program": "our DFT code", "known_error": "In our tests on 61 crystals, our DFT code and VASP agreed within 0.05 eV on a centre and 1 point on a share nine times in ten, but another choice of orbitals often changes a share by 10 to 60% of itself, and typically moves a centre by 0.1 eV, or by 0.3 for an early metal's d and 0.7 for a metal's p."}, "notes": ["Our DFT code projects the states on free atoms' orbitals, made orthogonal by Löwdin's method, and our own script averages over energy, so counts and shares are approximate.", "A shell's centre is the mean energy of the middle 80% of its filled states, over all its element's atoms, and its marks are the means around their 10% and 90% points. Its count includes its share of the bonds, so a formally empty shell has one too.", "Energies are from the valence-band top, and states are counted down to −17 eV. A shell may have gaps between its marks, so its centre is a mean and needn't be a level. Weight in a distant band can pull a mark far out, and the centre too.", "The shares of the highest filled and the lowest empty state are means over any states that are degenerate with them. Those within 0.3 eV can differ, since a flatter band nearby can outweigh that state.", "The rest of the states lies in shells that aren't named, such as most elements' outer s, or in no orbital, as between the atoms. Most metals' empty p shells aren't projected on, so their neighbours' counts and shares take in part of that weight.", "The empty d shell of Ba is projected on for the shares, and not for the counts.", "The d shell of Ba is wide enough to take in part of the neighbours' states, so its weight in the filled states can be too high.", "These states are calculated without spin–orbit coupling, which would split Ba 5p and In 5p."], "caution": "The crystal's structure or ground state is in some doubt; see the notes after the results.", "values": {"filled_shells": {"Ba 5p": {"electrons_per_atom": 6.0, "centre_eV": -14.04, "lower_mark_eV": -14.4, "upper_mark_eV": -13.3}, "In 5s": {"electrons_per_atom": 1.1, "centre_eV": -6.67, "lower_mark_eV": -11.6, "upper_mark_eV": -4.4}, "In 5p": {"electrons_per_atom": 1.8, "centre_eV": null, "lower_mark_eV": null, "upper_mark_eV": -2.1}, "As 4s": {"electrons_per_atom": 1.7, "centre_eV": -10.5, "lower_mark_eV": -12.3, "upper_mark_eV": -6.7}, "As 4p": {"electrons_per_atom": 4.3, "centre_eV": -2.5, "lower_mark_eV": -5.2, "upper_mark_eV": -0.9}}, "shares_within_0.3_eV_of_the_valence_band_top_percent": {"As 4p": 82, "Ba 5d": 11, "In 5s": 1, "In 5p": 1, "As 4s": 1, "the rest": 4}, "shares_within_0.3_eV_of_the_conduction_band_bottom_percent": {"Ba 5d": 35, "In 5s": 27, "As 4p": 19, "In 5p": 5, "As 4s": 4, "the rest": 10}, "shares_of_the_highest_filled_state_percent": {"As 4p": 87, "Ba 5d": 8, "In 5s": 1, "the rest": 3}, "shares_of_the_lowest_empty_state_percent": {"Ba 5d": 34, "In 5s": 32, "As 4p": 14, "As 4s": 6, "In 5p": 2, "the rest": 11}}, "structure": {"cell": {"a": 16.433, "b": 4.176, "c": 7.582, "beta": 107.84}, "sites": [["Ba", "4i", 0.1195, 0, 0.5448], ["Mg", "2a", 0, 0, 0], ["In", "4i", 0.335, 0, 0.0027], ["As", "4i", 0.2204, 0, 0.2183], ["As", "4i", 0.4867, 0, 0.2379]], "relaxed_in": "r²SCAN+rVV10", "starting_structure": "a calculated one from the Alexandria database"}, "ground_state": {"method": "r²SCAN+rVV10", "program": "our DFT code", "energy_above_hull_meV_per_atom": 62, "magnetic_order": "none"}, "notes_on_the_results": {"notes": ["Part of In 5p lies far down, among the s bands, which pull its lower mark down to −11.5 eV, and can pull its centre too, which comes out at −5.35 eV, so neither is given as a value.", "The highest energy at which Ba 5p holds most of the states is −13.70 eV, and the next band begins 1.40 eV above that.", "The remaining notes are on the crystal's structure and ground state.", "In r²SCAN+rVV10, a gap as narrow as this crystal's is often half the real one, or less."]}, "run_times": {"this_property": ["Our DFT code, r²SCAN+rVV10 single point with density of states, 2 runs (9 atoms, 196 k-points, 1,568-point k-mesh for the density of states): 50 to 51 s each on 16 vCPUs (AMD EPYC).", "Of these, the runs added for the analysis of the shells (methods run: r²SCAN+rVV10) used 14 vCPU-minutes.", "Of these, the runs added for the analysis of the band edges (methods run: r²SCAN+rVV10) used 13 vCPU-minutes.", "A calculation may also rest on runs that weren't added for it."]}}